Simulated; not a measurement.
{"formula": "InSbSe", "space_group": "Pm", "property": "second-order optical susceptibility", "method": {"name": "r²SCAN perturbation theory to third order, for the electrons at low frequency with the ions held, on the structure from r²SCAN+rVV10", "program": "The DFT code, with our own scripts for the figures over directions", "known_error": "In our tests on CdTe, ZnGeP₂, GaAs and ZnO, whose gaps in r²SCAN are under 1.5 eV, the largest entries were 1.2, 1.2, 1.35 and 3.2 times those measured with infrared light (ZnO's by Zu et al., arXiv:2304.14532), and a smaller entry was far rougher."}, "notes": ["The response has local fields but no excitons, and keeps r²SCAN's own gap, which is about 1.1 eV on its k-mesh, though a mesh can miss the band edges.", "d is half of χ⁽²⁾, in Voigt's notation with x along a, y along b and z normal to both. Symmetry, and Kleinman's at low frequency, gives the entries that aren't listed, and all change sign in the inverted crystal.", "A powder's d is Kurtz and Perry's root mean square over orientations, which ignores phase matching. The largest d is a size, without its sign.", "Miller's ratio is the powder's d over the cube of the mean linear susceptibility.", "The values leave out spin–orbit coupling.", "The remaining notes are on the crystal's structure and ground state.", "Without spin–orbit coupling, a narrow gap in r²SCAN+rVV10 of a compound of Sb, Te, Hg or Tl can be too wide as well as too narrow."], "caution": "Some of these results are doubtful; see the notes after them.", "structure": {"cell": {"a": 6.799, "b": 4.073, "c": 7.56, "beta": 106.9}, "sites": [["In", "1a", 0, 0, 0], ["In", "1b", 0.4662, 0.5, 0.0224], ["Sb", "1a", 0.2001, 0, 0.3854], ["Sb", "1b", 0.4986, 0.5, 0.401], ["Se", "1a", 0.5966, 0, 0.8639], ["Se", "1b", 0.0806, 0.5, 0.8069]], "relaxed_in": "r²SCAN+rVV10", "starting_structure": "a calculated one from the Alexandria database"}, "values": {"powder_d_pm_per_V": 18.3, "largest_d_with_pump_and_harmonic_polarised_alike_pm_per_V": 27.0, "light_polarised_for_that_d": "at θ = 64° from z and φ = 119° from x", "d_pm_per_V": {"d11": -24.6, "d12": 20.6, "d32": -10.1, "d13": 9.21, "d33": -5.69, "d31": -5.57}, "refractive_indices_for_light_polarised": {"at θ = 82° from z and φ = 0° from x": 2.598, "at θ = 8° from z and φ = 180° from x": 2.762, "along b": 3.002}, "miller_ratio_pm_per_V": 0.058}, "ground_state": {"method": "r²SCAN+rVV10", "program": "dft", "energy_above_hull_meV_per_atom": 28, "magnetic_order": "none"}, "notes_on_the_results": {"notes": ["The k-points, the basis and the real-space grids leave an error of up to about 5% of the largest entry of χ⁽²⁾. That is the program's own bound, whose part from the k-points was 2 to 25 times the true error in our tests."]}, "run_times": {"this_property": ["r²SCAN DFPT Raman tensors and χ⁽²⁾ with their ground state (6 atoms, 72 k-points, 768-point k-mesh for the field's response in a reduced basis): 32 min on 16 vCPUs (Intel Xeon)."]}}